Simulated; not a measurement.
{"formula": "BeMoF5", "space_group": "C2/c", "property": "magnetic ground state among collinear orders", "method": {"name": "r²SCAN+U (U = 2.7 eV on Mo)", "program": "dft", "known_error": "On oxides and halides with a U in our tests, it told rightly whether a magnet has a net moment or is an antiferromagnet in 158 of 184, missed measured ordered moments by 0.3 μB on average, and gave an order to 10 of 11 that really have none. Its competing phases and elements may have used any of our builds. Put on one zero, their energies agreed within 0.13 meV per atom in nine of ten, but about one magnetic run in fifty ended in another state."}, "notes": ["The moments are spins alone, and a site's is that within a sphere whose radius is about 0.4 of its atom's shortest bond. That holds only a third to three quarters of a 4d or 5d ion's spin.", "The gap in r²SCAN+U may be too narrow, but a U on Mo or W can also open a gap in a crystal that is really a metal."], "caution": "Some of these results are doubtful; see the notes after them.", "values": {"magnetic_order": "antiferromagnetic", "kind_of_order_is_decided_in_this_method": true, "net_moment_μB_per_formula_unit": 0.0, "site_moments_μB": {"Mo": [1.76, -1.76]}, "list_of_orders": [{"order": "the ground state's order (spins opposed in all of the Mo–Mo pairs at 3.90 Å, all at 5.24 Å and none at 5.28 Å)", "energy_meV_per_magnetic_atom": -7.1}, {"order": "spins opposed in all of the Mo–Mo pairs at 3.90 Å, none at 5.24 Å and all at 5.28 Å", "energy_meV_per_magnetic_atom": -7.1}, {"order": "spins opposed in all of the Mo–Mo pairs at 3.90 Å, half at 5.24 Å and half at 5.28 Å", "energy_meV_per_magnetic_atom": -7.0}, {"order": "spins opposed in half of the Mo–Mo pairs at 3.90 Å, half at 5.24 Å and none at 5.28 Å", "energy_meV_per_magnetic_atom": -3.4}, {"order": "parallel spins", "energy_meV_per_magnetic_atom": 0}]}, "structure": {"cell": {"a": 7.752, "b": 7.176, "c": 7.628, "beta": 119.08}, "sites": [["Be", "4e", 0, 0.1466, 0.25], ["Mo", "4c", 0.25, 0.25, 0], ["F", "4e", 0, 0.6569, 0.25], ["F", "8f", 0.1072, 0.2702, 0.1677], ["F", "8f", 0.1514, 0.0209, 0.4224]], "relaxed_in": "r²SCAN+U (U = 2.7 eV on Mo)", "starting_structure": "a calculated one from the Alexandria database"}, "ground_state": {"method": "r²SCAN+U", "program": "dft", "energy_above_hull_meV_per_atom": 14}, "notes_on_the_results": {"notes": ["By their coarse meshes of k-points, the list's energies can be several meV off.", "Spins are opposed in all of the Mo–Mo pairs at 3.90 Å and in all at 5.24 Å. The spins form alternating (001) layers, 3.3 Å apart. The pairs that F bridges at over 140° are Mo–F–Mo at 3.90 Å (142°), all opposed.", "This is the lowest state found from nine collinear starts. The list's distances and energies, per Mo, are from rougher runs with fewer k-points, on the structure relaxed from parallel spins. With the full k-points, and relaxed only where that promised a gain, this state lies 7.1 meV per Mo below parallel spins. Relaxing this order promised next to no gain, so its structure is the one to which the parallel start relaxed. The list leaves out further states, from −3.2 up."]}}